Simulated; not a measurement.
{"formula": "AuAsOS", "space_group": "P2_1", "property": "point defect", "of": {"defect": "Pr on Au's site", "site_is_one_of": [["Au", "2a", 0.0544, 0, 0.1866], ["Au", "2a", 0.3406, 0.2102, -0.0003]]}, "method": {"name": "r²SCAN supercell at one k-point, searched from several starting structures in PBEsol, corrected for its size, and set against HSE06's band edges, with the 4f electrons of Pr held in the core, as many as Pr³⁺ has", "program": "VASP 6.6.1, with our DFT code for the band edges and the permittivity, and pydefect 0.10.1 for the correction", "known_error": "This sort of defect wasn't checked systematically, but donors' levels deeper than 0.1 eV were 0.4 eV from measured ones on average, and anion vacancies' 0.6 eV; any level at which the 4f shell of Pr gains or loses an electron is missing, and so is any charge that needs one; formation energies were 0.5 eV off for Schottky and Frenkel pairs, nearly all in halides, and a like calculation of neutral oxygen vacancies was 0.8 eV off."}, "notes": ["Charges from +2 to 0 were calculated, in a supercell of 64 atoms whose images lie 11.3 Å apart. There, at one mean-value k-point, away from Γ, VASP relaxed twelve defect structures with PBEsol, and then, with r²SCAN, the best at each charge that the defect held. A relaxation stops, often at its first step in the second functional, once it is predicted to gain under 4 meV more in the first or 8 meV in the second, and that gain is counted. One that runs out of steps may have up to 50 meV left. The size correction (after Kumagai and Oba) uses a static permittivity of 6.1 to 8.6 by axis.", "The band edges are HSE06's, by our DFT code, 2.9 eV apart. Aligned by the mean electrostatic potential, HSE06's valence-band top lies 0.32 eV below r²SCAN's, and its conduction-band bottom 0.25 eV above r²SCAN's, whose gap is 2.29 eV with the supercell's settings. These values leave out spin–orbit coupling, which narrows the ground state's gap by 0.14 eV. Unless it is said below, a deep level stays put while those edges move, so its depth changes by that edge's shift.", "Only the nearest neighbours are listed, so longer bonds may be left out.", "The remaining notes are on the crystal's structure and ground state.", "In our tests on compounds of Rh, Ir, Pd, Pt or Au with oxygen or a halogen, the gap in r²SCAN was typically 30 to 50% narrower than HSE06's, which may itself be too wide.", "With spin–orbit coupling a gap in r²SCAN is usually too narrow, so it needn't be nearer the real one than the gap without."], "caution": "Some of these results are doubtful; see the notes after them.", "structure": {"cell": {"a": 6.607, "b": 4.559, "c": 12.325, "beta": 98.16}, "sites": [["Au", "2a", 0.0544, 0, 0.1866], ["Au", "2a", 0.3406, 0.2102, -0.0003], ["As", "2a", 0.0335, 0.7502, 0.5926], ["As", "2a", 0.452, 0.3899, 0.7046], ["O", "2a", 0.0804, -0.077, 0.466], ["O", "2a", 0.2971, 0.6286, 0.6151], ["S", "2a", 0.2229, 0.2003, 0.8141], ["S", "2a", 0.3598, 0.2465, 0.1874]], "relaxed_in": "r²SCAN", "starting_structure": "a calculated one from the Open Quantum Materials Database"}, "values": {"stable_charges": null, "transition_levels": null, "formation_energy_with_fermi_level_at_valence_band_top_eV": null, "formation_energy_with_fermi_level_in_mid_gap_eV": null}, "ground_state": {"method": "r²SCAN", "program": "our DFT code", "energy_above_hull_meV_per_atom": 65, "magnetic_order": "none"}, "notes_on_the_results": {"notes": ["The defect's levels aren't settled, since at a charge of 0 the whole cell rearranged. Started from the same rearrangement, the perfect supercell gains nothing that matters in PBEsol, so the rearrangement is the defect's own, and reaches too far for this cell.", "The study goes on without counting those runs of the defect, so none of the numbers below is settled. That leaves no calculated state at a charge of 0, though one there may be stable. It may lie far lower, so any formation energy below may be far too high, and any charge beyond those that were calculated is a guess. As the Fermi level rises through the gap, the defect's charge goes from +2 to +1, then 0. (+2/+1) lies 1.19 eV above the valence-band top and 1.67 eV below the conduction-band bottom. (+1/0) isn't settled: at a charge of 0, a state that holds its electron may be missing. It isn't known whether the defect can turn negative.", "At a charge of +2, it has 3 S at 2.80 to 2.89 Å and 4 Au at 3.06 to 3.40 Å, where Au had 2 S at 2.30 Å, and lies 1.9 Å off the site. At a charge of +1, with one unpaired electron and 62% of the atoms' spin on one As, it has 3 S at 2.73 to 2.85 Å and 3 Au at 3.07 to 3.19 Å, where Au had 2 S at 2.30 Å, and lies 1.8 Å off the site, and one As atom has moved 0.7 Å towards the defect's site.", "Formation energy, not settled: 4.77 eV with the Fermi level in mid-gap (2.14 eV at the valence-band top and 5.97 eV or less at the conduction-band bottom), under the conditions of growth that favour the defect most, with chemical potentials, counted from the elements at 0 K, of −7.63 eV for Pr and −0.08 eV for Au, in equilibrium with solid As₂O₃ from the Materials Project, solid AuS from our own calculations, solid Au₂AsS₂ from our own calculations, solid Au₂S from the Materials Project and solid Pr₂(SO₄)₃ from the Materials Project. The competing phases have Pr only as trivalent, so a real phase with another valence could raise the defect's least cost. These energies put the crystal 65 meV per atom above its competing phases of other formulas, so it is taken as level with them, which narrows the chemical potentials' range or fixes them.", "At a charge of +2 the defect can capture an electron from the conduction-band bottom, which frees 1.67 eV. Its luminescence isn't settled, since its levels aren't, so these numbers are only for information. The atoms then move, by 9.3 amu^½ Å in mass-weighted distance, and give 0.50 eV to phonons, so the emission peaks at 1.18 eV. Of that relaxation, 0.04 eV is the correction for the cell's size, mostly for the ions' polarisation beyond it. The motion and its forces are only those within the cell. By the forces that set off that motion, the phonons' mean energy is 21 meV, and so the Huang–Rhys factor is 23. That makes the band 0.24 eV wide at half its height in the cold, and 0.39 eV at 300 K. The two states' parabolas cross 0.70 eV up, which is the classical barrier to capture without light. Any error in HSE06's gap passes into these energies.", "At a charge of 0 at least one starting structure didn't settle, or rearranged the whole cell, and is left out. It didn't settle on every site, so a lower one may have been missed. The 4f electrons of Pr are held in the core, so any band edge, level or trapping that they would bring is left out.", "These further numbers aren't settled. A state at a charge of 0 isn't counted, since the whole cell rearranged. If it is counted, then by r²SCAN's own states, at +2, +1 and 0, (+1/0) lies 0.99 eV below the conduction-band bottom.", "The remaining notes are on the crystal's structure and ground state.", "The crystal's relaxation moved far from the starting structure."]}, "run_times": {"this_property": ["Our DFT code, r²SCAN single point (16 atoms, 32 k-points): 29 s on 4 vCPUs (Intel Xeon).", "Our DFT code, HSE06 single point with band energies (16 atoms, 32 k-points, bands at 6 k-points): 2.5 min on 16 vCPUs (AMD EPYC).", "Our DFT code, r²SCAN single point with band energies (16 atoms, 70 k-points, bands at 4 k-points): 69 s on 4 vCPUs (Intel Xeon).", "Our DFT code, r²SCAN DFPT Γ-point phonons, permittivity and Born charges with their ground state (16 atoms, 40 k-points, further k-points of its own for the field's response): 53 s on 16 vCPUs (AMD EPYC).", "pydefect, finite-size charge corrections, 11 runs: 2 to 4 s each on 4 vCPUs, summing to 26 s.", "Its runs, timed or not, include those on the perfect crystal, and any on an element, but not those behind its hull of competing phases."]}}